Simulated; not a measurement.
{"material": "amorphous SiO₂/largely crystalline HfO₂ with an oxide layer of 50% Bi and 50% Sn, at 3.6×10¹⁴ cations/cm²", "family": "thinner and thicker dipole layers between amorphous silica and largely crystalline hafnia", "design": {"dopant": "Bi", "codopant": "Sn", "share": 50, "cations": 4}, "added_cations_1e14_per_cm2": {"Bi": 1.81, "Sn": 1.81}, "method": "Learned potentials made this structure. NEP89 quenched the two films, and PET-MAD relaxed them, and then, with every mass set to 25 u, melted the middle of the stack at 5000 K, held it at 3200 K for 4.5 ps, cooled it to 1400 K in 9 ps and then to 100 K, and relaxed it. r²SCAN at 500 eV (PAW, Γ point, dipole correction) then relaxed it for up to 12 steps, towards 0.12 eV/Å. Atoms tagged 0 stayed where the potentials put them, and those tagged 2 moved as one body. The undoped stacks' and crystalline oxides' values were calculated beforehand in the DFT code, with the same PAW files. A threshold shift is the vacuum step of a blank, which is the same stack with a layer of HfO₂, less this stack's. The blank's layer has as many cations as this one. What HSE06 adds to the blank is taken from a blank with eight. No cell was tested for whether bonds still join the silica to the hafnia.", "check_against_measurements": "At this dose the method failed its check. With La, Al and Y, mean shifts from the blank were 0.165 V off, where predicting no shift gives 0.166, though the three came out in the measured order. From the stack with no layer, which wasn't the check's zero, they were 0.05 V off. The measured values were interpolated or scaled from other doses, and the other elements and quantities are unchecked at this one. No measured shift was compared for Bi. No measured shift was compared for Sn.", "limits": "There is no silicon channel, gate metal or fixed charge, and the layer was put at the interface by hand. The potentials have no explicit long-range electrostatics. PET-MAD's energies favour large dipoles more than r²SCAN's do, so it probably exaggerates differences between layers. The slab's free faces can set its gap. The melt's height is fixed by an assumed volume for each oxide, which the added thickness mostly repeats.", "note": "This is one small glass. Its step scatters from glass to glass by 0.6 to 1.2 V, depending on the layer, so only the mean of many is a prediction. A state's shares are as the DFT code divides it among the atoms, and another division would give other shares.", "zero_of_the_shifts": "The blank only adds HfO₂ to HfO₂, which should shift nothing, yet its vacuum step lies 0.21 ± 0.05 V from that of the stack with no layer, for an unknown cause. So the zero of these shifts is unsure by about that much, and those from the blank were mostly more negative than the measured ones. This layer's mean shift is negative from the blank and positive from the stack with no layer, so the calculation doesn't show which way it moves a threshold.", "threshold_shift_of_all_cells_V": {"mean": -0.192, "standard_error": 0.061, "cells": 123, "mean_from_the_stack_with_no_layer": 0.01}, "r2SCAN": {"vacuum_step_hafnia_less_silica_eV": -1.554, "slab_gap_eV": 2.317, "highest_filled_state_shares": {"O": 0.95, "Si": 0.0, "Hf": 0.04, "Bi": 0.0, "Sn": 0.0}, "lowest_empty_state_shares": {"O": 0.52, "Si": 0.01, "Hf": 0.03, "Bi": 0.06, "Sn": 0.37}, "threshold_shift_V": 0.895, "largest_force_left_eV_per_angstrom": 1.221, "dopants": {"Bi": {"effective_coordination_number": 4.29, "oxygen_bond_angstrom": 2.238, "share_of_its_oxygens_on_Si": 0.38, "share_of_its_oxygens_on_Hf": 0.5}, "Sn": {"effective_coordination_number": 4.76, "oxygen_bond_angstrom": 2.058, "share_of_its_oxygens_on_Si": 0.56, "share_of_its_oxygens_on_Hf": 0.67}}, "Si_O_Si_bridges": 43, "oxygens_on_one_Si": 11, "O_O_bonds": 0}, "structure_from_the_learned_potentials": {"cell_angstrom": [10.5, 10.5, 28.0], "elements": "O O Si O O Si O O O O Si Si O Si O O Si Si Si O Si O O O Si Si O O O O Si Si O O O O Si O O O O O Si O Si Si O Si O O O O Si O O O O O O O O Si O Si Si Si O O Si O O O O O Hf O O O O O O Hf Hf Hf Hf O Hf Hf O O O O O O O Hf O Hf O O O O O O Hf O Hf Hf O O Hf O Hf O O O O O Hf Hf Hf O O Hf O O O Hf O O O Hf Hf O O Hf O O O O Hf Hf O O Bi O O O O O Sn O O Sn Bi", "tags": "10011100110111100111001010010100011010000001010000110001011001111111010121122121211112211111222221211221122211222122111111112222111221221211222211111111111", "positions_angstrom": [[9.794, 5.471, 10.392], [4.109, 6.675, 7.473], [1.584, 4.051, 7.996], [4.536, 9.178, 12.026], [8.766, 7.464, 11.815], [0.576, 4.534, 10.826], [2.352, 7.379, 5.719], [8.678, 5.124, 7.613], [3.51, 2.034, 10.454], [8.653, 3.198, 9.613], [1.629, 8.667, 6.44], [8.719, 5.884, 11.57], [1.114, 5.14, 14.602], [1.831, 8.829, 9.674], [9.385, 9.72, 12.274], [1.655, 8.47, 8.066], [7.398, 9.168, 8.529], [3.911, 7.737, 11.74], [9.55, 9.84, 10.66], [3.118, 3.27, 13.014], [3.836, 0.393, 6.298], [2.869, 3.189, 7.528], [7.869, 7.98, 14.028], [0.127, 3.354, 7.832], [7.571, 7.495, 15.535], [7.943, 5.652, 6.249], [7.91, 9.407, 5.429], [0.281, 8.935, 10.151], [6.96, 10.434, 7.609], [2.624, 7.801, 10.673], [5.672, 6.67, 7.892], [6.789, 10.482, 5.988], [5.194, 10.15, 5.748], [2.644, 10.213, 9.815], [4.914, 6.652, 11.024], [5.534, 3.272, 6.654], [0.37, 5.78, 13.321], [0.074, 8.82, 5.952], [6.182, 8.06, 8.588], [6.534, 6.389, 6.561], [7.602, 4.289, 5.376], [2.514, 9.981, 6.046], [3.943, 3.288, 6.298], [5.422, 0.312, 9.954], [9.007, 8.393, 6.155], [9.322, 8.331, 13.208], [3.984, 0.674, 7.903], [2.973, 6.073, 6.467], [8.116, 2.613, 7.279], [3.692, 1.853, 5.544], [10.485, 3.107, 11.36], [1.636, 4.362, 9.603], [9.042, 3.619, 8.127], [3.614, 4.779, 5.644], [7.008, 1.477, 5.344], [3.526, 4.636, 16.725], [8.846, 6.849, 5.602], [1.478, 2.235, 15.574], [7.237, 5.378, 11.186], [8.65, 8.45, 7.753], [5.913, 5.393, 8.86], [3.904, 0.703, 9.552], [9.869, 0.864, 10.234], [9.183, 2.237, 10.829], [4.125, 2.806, 11.783], [5.746, 5.348, 10.55], [9.348, 5.222, 12.958], [4.988, 4.034, 11.13], [7.038, 2.917, 6.113], [8.042, 9.534, 9.976], [1.665, 5.462, 7.218], [5.028, 1.666, 12.588], [0.444, 6.013, 22.65], [5.229, 9.812, 14.776], [2.532, 4.347, 18.501], [8.084, 7.754, 20.641], [5.364, 0.759, 20.836], [1.469, 6.125, 18.717], [8.128, 2.502, 22.596], [3.789, 9.409, 19.079], [0.438, 2.513, 22.655], [5.091, 5.968, 17.228], [2.452, 7.92, 18.394], [10.297, 5.901, 17.253], [2.562, 3.753, 14.982], [0.437, 9.516, 22.657], [6.836, 4.254, 22.223], [7.682, 8.207, 18.61], [9.218, 9.49, 19.005], [7.953, 1.838, 11.758], [3.656, 7.515, 16.769], [6.163, 4.259, 17.087], [8.084, 4.252, 20.638], [8.128, 9.499, 22.602], [5.363, 4.259, 20.833], [1.586, 7.764, 22.227], [0.113, 0.761, 20.839], [2.91, 0.706, 18.529], [2.834, 7.77, 20.641], [4.096, 2.594, 18.906], [0.161, 7.382, 13.529], [8.084, 0.751, 20.643], [5.363, 7.762, 20.835], [6.847, 2.523, 18.812], [5.387, 2.334, 17.212], [0.111, 7.764, 20.841], [4.248, 2.51, 21.122], [6.834, 7.754, 22.226], [6.645, 9.754, 18.885], [4.498, 2.757, 15.35], [1.584, 0.764, 22.231], [8.133, 5.998, 22.596], [9.499, 2.508, 21.125], [6.945, 1.124, 16.771], [5.687, 2.507, 22.65], [2.879, 9.515, 22.601], [3.999, 0.818, 16.914], [1.052, 4.331, 17.07], [7.704, 4.36, 18.477], [0.618, 9.518, 16.075], [0.045, 2.517, 17.217], [1.593, 2.351, 18.5], [9.77, 9.358, 14.656], [8.028, 0.776, 18.502], [2.835, 4.262, 20.637], [2.884, 6.014, 22.591], [2.882, 2.517, 22.599], [9.501, 6.008, 21.124], [1.287, 5.35, 12.034], [0.702, 7.712, 16.891], [4.007, 5.958, 18.967], [9.497, 9.511, 21.128], [6.833, 0.754, 22.228], [9.095, 4.008, 17.085], [5.691, 6.008, 22.647], [4.251, 6.011, 21.119], [9.23, 5.962, 18.95], [0.113, 4.259, 20.839], [2.34, 9.416, 15.118], [1.554, 9.822, 17.959], [1.589, 4.261, 22.226], [4.247, 9.511, 21.126], [5.686, 9.507, 22.654], [2.834, 0.768, 20.644], [3.773, 0.878, 14.508], [9.67, 0.677, 16.723], [6.688, 6.345, 18.44], [9.419, 2.3, 18.988], [7.709, 8.799, 16.551], [5.97, 7.017, 15.617], [4.038, 8.23, 14.883], [3.569, 7.151, 13.289], [8.652, 6.474, 16.154], [7.931, 0.104, 15.149], [6.345, 0.119, 11.823]]}, "structure_after_r2SCAN": {"cell_angstrom": [10.5, 10.5, 28.0], "elements": "O O Si O O Si O O O O Si Si O Si O O Si Si Si O Si O O O Si Si O O O O Si Si O O O O Si O O O O O Si O Si Si O Si O O O O Si O O O O O O O O Si O Si Si Si O O Si O O O O O Hf O O O O O O Hf Hf Hf Hf O Hf Hf O O O O O O O Hf O Hf O O O O O O Hf O Hf Hf O O Hf O Hf O O O O O Hf Hf Hf O O Hf O O O Hf O O O Hf Hf O O Hf O O O O Hf Hf O O Bi O O O O O Sn O O Sn Bi", "tags": "10011100110111100111001010010100011010000001010000110001011001111111010121122121211112211111222221211221122211222122111111112222111221221211222211111111111", "positions_angstrom": [[9.836, 5.468, 10.258], [4.109, 6.675, 7.473], [1.584, 4.051, 7.996], [4.347, 8.877, 12.377], [8.881, 7.562, 11.522], [0.592, 4.551, 10.788], [2.352, 7.379, 5.719], [8.678, 5.124, 7.613], [3.568, 2.039, 10.313], [8.603, 3.251, 9.62], [1.629, 8.667, 6.44], [8.754, 5.971, 11.376], [0.972, 5.295, 14.545], [1.836, 8.818, 9.641], [9.396, 9.848, 12.116], [1.655, 8.47, 8.066], [7.398, 9.168, 8.529], [3.746, 7.48, 11.724], [9.58, 9.938, 10.507], [3.066, 3.264, 12.757], [3.836, 0.393, 6.298], [2.869, 3.189, 7.528], [7.809, 7.98, 13.657], [0.127, 3.354, 7.832], [7.589, 7.103, 15.028], [7.943, 5.652, 6.249], [7.91, 9.407, 5.429], [0.299, 9.003, 10.094], [6.96, 10.434, 7.609], [2.549, 7.714, 10.62], [5.672, 6.67, 7.892], [6.789, 10.482, 5.988], [5.194, 10.15, 5.748], [2.691, 10.161, 9.873], [4.892, 6.646, 10.937], [5.534, 3.272, 6.654], [0.333, 5.95, 13.223], [0.074, 8.82, 5.952], [6.182, 8.06, 8.588], [6.534, 6.389, 6.561], [7.602, 4.289, 5.376], [2.514, 9.981, 6.046], [3.943, 3.288, 6.298], [5.398, 0.173, 9.975], [9.007, 8.393, 6.155], [9.287, 8.417, 12.922], [3.984, 0.674, 7.903], [2.973, 6.073, 6.467], [8.116, 2.613, 7.279], [3.692, 1.853, 5.544], [10.459, 3.154, 11.373], [1.676, 4.332, 9.612], [9.042, 3.619, 8.127], [3.614, 4.779, 5.644], [7.008, 1.477, 5.344], [3.619, 4.66, 16.291], [8.846, 6.849, 5.602], [1.668, 2.064, 15.11], [7.256, 5.473, 11.126], [8.65, 8.45, 7.753], [5.913, 5.393, 8.86], [3.921, 0.653, 9.517], [9.894, 0.963, 10.103], [9.196, 2.284, 10.775], [4.162, 2.823, 11.623], [5.77, 5.366, 10.498], [9.326, 5.416, 12.822], [5.057, 4.038, 11.052], [7.038, 2.917, 6.113], [8.042, 9.639, 9.938], [1.665, 5.462, 7.218], [5.099, 1.725, 12.429], [0.607, 5.899, 22.159], [5.612, 9.784, 14.484], [2.67, 4.238, 18.069], [8.248, 7.64, 20.15], [5.527, 0.645, 20.345], [1.604, 5.991, 18.155], [8.292, 2.389, 22.105], [3.925, 9.293, 18.582], [0.602, 2.399, 22.164], [5.202, 5.867, 16.755], [2.618, 7.796, 17.923], [10.497, 5.713, 16.665], [2.566, 3.787, 14.696], [0.6, 9.402, 22.165], [7.0, 4.14, 21.732], [7.745, 8.071, 18.242], [9.346, 9.319, 18.506], [7.98, 1.824, 11.719], [3.872, 7.509, 16.308], [6.302, 4.15, 16.61], [8.248, 4.138, 20.147], [8.292, 9.385, 22.11], [5.527, 4.145, 20.342], [1.75, 7.65, 21.736], [0.277, 0.647, 20.348], [3.069, 0.589, 18.056], [2.997, 7.656, 20.149], [4.269, 2.497, 18.383], [0.152, 7.589, 13.42], [8.247, 0.637, 20.152], [5.527, 7.648, 20.344], [7.037, 2.36, 18.24], [5.557, 2.256, 16.766], [0.275, 7.65, 20.349], [4.412, 2.396, 20.631], [6.998, 7.64, 21.735], [6.811, 9.732, 18.263], [4.441, 2.76, 15.026], [1.748, 0.65, 21.739], [8.297, 5.884, 22.105], [9.663, 2.394, 20.634], [7.179, 1.049, 16.13], [5.851, 2.393, 22.159], [3.043, 9.401, 22.11], [4.229, 0.666, 16.447], [1.253, 4.106, 16.597], [7.901, 4.262, 17.975], [0.665, 9.396, 15.671], [0.183, 2.338, 16.795], [1.758, 2.194, 18.053], [9.445, 9.506, 14.45], [8.304, 0.662, 18.012], [2.998, 4.148, 20.146], [3.048, 5.9, 22.1], [3.045, 2.403, 22.108], [9.665, 5.894, 20.633], [1.261, 5.431, 11.985], [0.762, 7.621, 16.433], [4.127, 5.896, 18.492], [9.661, 9.397, 20.636], [6.996, 0.64, 21.736], [9.27, 3.856, 16.568], [5.854, 5.894, 22.156], [4.415, 5.897, 20.628], [9.372, 5.831, 18.384], [0.277, 4.145, 20.348], [2.389, 9.337, 14.681], [1.729, 9.744, 17.39], [1.752, 4.147, 21.734], [4.41, 9.397, 20.635], [5.85, 9.393, 22.163], [2.998, 0.654, 20.153], [3.718, 0.904, 14.26], [9.759, 0.533, 16.505], [6.824, 6.215, 17.943], [9.572, 2.27, 18.547], [7.613, 8.355, 16.151], [6.012, 6.683, 14.992], [4.13, 8.196, 14.372], [3.384, 6.75, 13.183], [8.79, 6.214, 15.534], [7.543, -0.524, 14.997], [6.451, 0.229, 11.734]]}, "run_times": ["melt and quench of 2 cells with the learned potential PET-MAD, 64 runs (155 atoms): 1,879 to 5,284 s each on 4 vCPUs (AMD EPYC, Intel Xeon).", "r²SCAN relaxation, 128 runs (155 atoms): 81 to 1,087 s each on 16 vCPUs (AMD EPYC, Intel Xeon).", "HSE06 single point, 4 runs (155 atoms): 502 to 830 s each on 16 vCPUs (AMD EPYC, Intel Xeon)."]}